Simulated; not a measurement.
{"material": "AgSbTe2", "space_group": "R-3m (166)", "method": "Plane-wave PAW DFT in our DFT code, on a perfect, fully ordered crystal, which may really be disordered, or stable only at another pressure or temperature. The main method, r²SCAN, relaxed it at 0 K within its space group, and searched its primitive cell for a lower electronic or magnetic state. Its Fermi surface is in r²SCAN, PBEsol, LAK (the meta-GGA of Lebeda, Aschebrock and Kümmel), HSE06 and r²SCAN with spin–orbit coupling, all from that structure and any moments, with no further search. Spin–orbit coupling is left out unless it's named. The interpolated bands were cut into sheets at a row of energies, for a thermal mean at 295 K, and Chambers's formula was summed over the electrons' semiclassical orbits on them, without magnetic breakdown. Except in any section on phonons, the scattering isn't calculated. Every state is assumed to have either the same mean free path λ or the same relaxation time, whose size then cancels from the weak-field Hall coefficient.", "definitions": "The Hall tensor R is that of E = (R B) × J, and is negative for electrons. Its mean is a third of its trace. The Hall density is 1/|eR|, from that mean, and counts the carriers only for a single round pocket. ρλ is the resistivity times an equal path, and its mean is that of the mean conductivity. The Hall mobility is the size of the mean R over the mean resistivity, so in an anisotropic metal it mixes directions. It's left out where the anisotropy is extreme, or puts it above the mobility for every choice of axes. The ballistic conductance is per area of the named plane. x lies along a, y in the plane of a and b, and z at right angles to both.", "tests": "Our tests, as shares of a Hall tensor's largest component (or of 0.5e-10 m³/C, if that is more), for assumed scattering: in the main method, finer meshes and sheets moved about 4,000 metals' tensors at 0 K by a median 0.3%, about one in 100 by over 10%, and the worst by 56%. Our own sum over the triangles stands in for the orbits where the usual sheets failed, where ρλ differs over tenfold between directions, or where the tensors at 0 and 295 K lie very far apart. In PBEsol, VASP with BoltzTraP2 repeated 131 cells of up to 8 atoms within a median 2.5% for equal paths and 5% for equal times, though a tenth were over about 20% off, and the worst 73%. The finer settings moved the mean transverse magnetoresistance at 100 T nm by a median 0.3% of itself and up to 20%, where it's over 0.001%. HSE06's k-mesh is twice as coarse as the others', and neither it nor the phonons' meshes were tested.", "lab_check": "Our Hall coefficients missed their lab check, which was fixed beforehand for equal paths. In 15 nonmagnetic compounds at room temperature, two of them silicides and none an aluminide, the main method's differed from the measured ones by a median 59%, with one sign wrong, and 5 of 14 elements' signs were wrong too. For equal times the compounds' differed by 57%, with no sign wrong. With the phonons' own scattering they differed by 39%, with no sign wrong, in the 14 that gave a value. Most of the measurements are of films or were read off figures, and three doubtful ones were left out. Other studies of three of our worst misses, which we looked for only afterwards, differ from those used by up to tenfold and lie nearer to ours, so these figures may overstate our errors up to twofold.", "doubts": ["Dispersion may matter to its structure, and was left out, so any weakly bound layers or chains may lie too far apart.", "Some of these results are doubtful; see the notes after them."], "with_the_phonons'_scattering": {"method": "The linearised Boltzmann equation was solved at 295 K, at each functional's own 0 K lattice and without spin–orbit coupling, with harmonic phonons and their couplings from density-functional perturbation theory. It leaves out thermal expansion, anharmonicity, defects and all other scattering. The mean free path is ρλ over the resistivity, averaged over three axes.", "no_result": {"r²SCAN": "Its harmonic phonons have imaginary modes, of up to 7.4i meV, beside which the scattering has no converged value.", "PBEsol": "Its harmonic phonons have imaginary modes, of up to 2.4i meV, beside which the scattering has no converged value.", "RPBE": "Its harmonic phonons have imaginary modes, of up to 7.1i meV, beside which the scattering has no converged value."}}, "Hall_coefficient_at_295_K_for_assumed_scattering_1e-10_m3_C": {"r²SCAN": {"equal_mean_free_paths": {"field along a": 15.1, "field along c": 17.2, "mean": 15.8}, "equal_relaxation_times": {"field along a": -20.5, "field along c": -12.5, "mean": -17.8}}, "PBEsol": {"equal_mean_free_paths": {"field along a": 7.06, "field along c": 9.39, "mean": 7.84}, "equal_relaxation_times": {"field along a": -9.57, "field along c": -5.71, "mean": -8.29}}, "LAK": {"equal_mean_free_paths": {"field along a": 13.3, "field along c": 17.3, "mean": 14.6}, "equal_relaxation_times": {"field along a": -22.0, "field along c": -12.0, "mean": -18.6}}, "HSE06": {"equal_mean_free_paths": {"field along a": 11.3, "field along c": 24.8, "mean": 15.8}, "equal_relaxation_times": {"field along a": -78.0, "field along c": -53.4, "mean": -69.8}}, "r²SCAN with spin–orbit coupling": {"equal_mean_free_paths": {"field along a": 13.3, "field along c": 16.5, "mean": 14.4}, "equal_relaxation_times": {"field along a": -22.3, "field along c": -13.7, "mean": -19.5}}}, "its_mean_for_equal_paths": {"sign": "All 5 methods with a value have it positive, though they share that assumption.", "range_across_methods_1e-10_m3_C": 7.96, "as_percent_of_their_mean_size": 58.0, "equal_times_give_the_opposite_sign_in": ["r²SCAN", "PBEsol", "LAK", "HSE06", "r²SCAN with spin–orbit coupling"]}, "by_band_in_r²SCAN_for_equal_paths": {"about": "The bands near the Fermi level, upwards in energy, but for those with next to no part. Two that a screw axis sticks together on a face of the zone count as one.", "bands": [{"percent_of_the_conductivity": 57.5, "part_of_the_mean_Hall_coefficient_1e-10_m3_C": 43.9}, {"percent_of_the_conductivity": 42.5, "part_of_the_mean_Hall_coefficient_1e-10_m3_C": -28.1}]}, "magnetoresistance": {"about": "The rise of the resistivity in a field, in % and to no finer than 0.001, for equal paths. It depends only on the field times the path. A mean is over fields and currents along x, y and z. These values have no lab check.", "transverse_mean": {"r²SCAN": {"100 T nm": 4.0, "1000 T nm": 200.0}, "PBEsol": {"100 T nm": 2.9, "1000 T nm": 150.0}, "LAK": {"100 T nm": 3.9, "1000 T nm": 200.0}, "HSE06": {"100 T nm": 7.1, "1000 T nm": 380.0}, "r²SCAN with spin–orbit coupling": {"100 T nm": 3.9, "1000 T nm": 200.0}}, "longitudinal_mean": {"r²SCAN": {"100 T nm": 1.9, "1000 T nm": 42.0}, "PBEsol": {"100 T nm": 1.6, "1000 T nm": 44.0}, "LAK": {"100 T nm": 1.8, "1000 T nm": 41.0}, "HSE06": {"100 T nm": 2.0, "1000 T nm": 32.0}, "r²SCAN with spin–orbit coupling": {"100 T nm": 1.8, "1000 T nm": 40.0}}, "in_r²SCAN_at_100_T_nm": {"field along x": {"current along x": 1.9, "current along y": 4.6, "current along z": 3.9}, "field along y": {"current along x": 4.6, "current along y": 1.9, "current along z": 3.9}, "field along z": {"current along x": 3.5, "current along y": 3.5, "current along z": 1.8}}}, "Fermi_surface": {"r²SCAN": {"rho_lambda_1e-16_ohm_m2": {"along a": 46.4, "along c": 47.6, "mean": 46.8}, "mean_speed_1e5_m_s": 5.49, "ballistic_conductance_1e15_S_m2": {"(0001)": 0.162, "(10-10)": 0.162, "(11-20)": 0.16, "(10-11)": 0.159}}, "PBEsol": {"rho_lambda_1e-16_ohm_m2": {"along a": 30.4, "along c": 31.4, "mean": 30.7}, "mean_speed_1e5_m_s": 6.38, "ballistic_conductance_1e15_S_m2": {"(0001)": 0.247, "(10-10)": 0.248, "(11-20)": 0.246, "(10-11)": 0.242}}, "LAK": {"rho_lambda_1e-16_ohm_m2": {"along a": 45.5, "along c": 47.6, "mean": 46.2}, "mean_speed_1e5_m_s": 5.49, "ballistic_conductance_1e15_S_m2": {"(0001)": 0.163, "(10-10)": 0.165, "(11-20)": 0.163, "(10-11)": 0.162}}, "HSE06": {"rho_lambda_1e-16_ohm_m2": {"along a": 137.0, "along c": 139.0, "mean": 137.0}, "mean_speed_1e5_m_s": 4.39, "ballistic_conductance_1e15_S_m2": {"(0001)": 0.0548, "(10-10)": 0.0551, "(11-20)": 0.0543, "(10-11)": 0.0543}}, "r²SCAN with spin–orbit coupling": {"rho_lambda_1e-16_ohm_m2": {"along a": 46.6, "along c": 47.8, "mean": 47.0}, "mean_speed_1e5_m_s": 5.42, "ballistic_conductance_1e15_S_m2": {"(0001)": 0.161, "(10-10)": 0.162, "(11-20)": 0.16, "(10-11)": 0.158}}}, "at_0_K": {"Hall_coefficient_1e-10_m3_C": {"r²SCAN": {"equal_mean_free_paths": {"field along a": 21.0, "field along c": 22.6, "mean": 21.5}, "equal_relaxation_times": {"field along a": -19.4, "field along c": -12.5, "mean": -17.1}}, "LAK": {"equal_mean_free_paths": {"field along a": 19.8, "field along c": 20.5, "mean": 20.0}, "equal_relaxation_times": {"field along a": -21.6, "field along c": -11.5, "mean": -18.2}}, "HSE06": {"equal_mean_free_paths": {"field along a": -19.8, "field along c": -3.91, "mean": -14.5}, "equal_relaxation_times": {"field along a": -91.7, "field along c": -72.6, "mean": -85.3}}, "r²SCAN with spin–orbit coupling": {"equal_mean_free_paths": {"field along a": 20.7, "field along c": 21.3, "mean": 20.9}, "equal_relaxation_times": {"field along a": -21.6, "field along c": -13.4, "mean": -18.9}}}, "largest_change_of_a_component_with_finer_meshes_and_sheets_in_r²SCAN": {"equal_mean_free_paths": {"1e-10_m3_C": 0.09, "percent_of_the_largest_component": 0.4}, "equal_relaxation_times": {"1e-10_m3_C": 0.028, "percent_of_the_largest_component": 0.1}}}, "copper_calculated_likewise": {"Hall_coefficient_at_295_K_1e-10_m3_C": {"with_the_phonons'_scattering": {"r²SCAN": -0.399, "PBEsol": -0.389, "RPBE": -0.477}, "equal_mean_free_paths": {"r²SCAN": -0.357, "PBEsol": -0.358, "LAK": -0.35, "HSE06": -0.375}, "equal_relaxation_times": {"r²SCAN": -0.452, "PBEsol": -0.453, "LAK": -0.444, "HSE06": -0.472}}, "transverse_magnetoresistance_at_100_T_nm_percent": {"r²SCAN": 0.027, "PBEsol": 0.027, "LAK": 0.027, "HSE06": 0.028}}, "structure_in_r²SCAN": {"conventional_cell": {"lengths_A": [4.3366, 4.3366, 20.8975], "angles_deg": [90.0, 90.0, 120.0]}, "primitive_vectors_A": [[2.1683, 1.2519, 6.9658], [-2.1683, 1.2519, 6.9658], [0.0, -2.5038, 6.9658]], "fractional_sites": [["Ag", 0.0, 0.0, 0.0], ["Sb", 0.5, 0.5, 0.5], ["Te", 0.2536, 0.2536, 0.2536], ["Te", 0.7464, 0.7464, 0.7464]]}, "notes_on_the_results": {"doubts": ["Its lattice has imaginary harmonic phonons at 295 K in r²SCAN, PBEsol and RPBE, of up to 7.4i meV. Whether the real crystal keeps this structure wasn't calculated. In r²SCAN and RPBE the program warned that its phonons hadn't converged with their meshes.", "The mean Hall coefficient's sign depends on the scattering: r²SCAN's for equal paths is the opposite of that for equal times, and so may be wrong.", "In r²SCAN its bands' parts of the mean Hall coefficient for equal paths nearly cancel, so unequal scattering could change even its sign."]}, "run_times": ["r²SCAN relaxation of the crystal, with a search for lower electronic states, in our DFT code (4 atoms): 117 s on 32 vCPUs (AMD EPYC 9755).", "r²SCAN Fermi sheets at 295 K, with their orbits in a magnetic field, in our DFT code (4 atoms): 51 s on 16 vCPUs (AMD EPYC).", "r²SCAN Fermi sheets at 0 K, with their orbits in a magnetic field, in our DFT code, 2 runs (4 atoms): 12 to 80 s each on 16 vCPUs (AMD EPYC, Intel Xeon).", "PBEsol Fermi sheets at 295 K, with their orbits in a magnetic field, in our DFT code (4 atoms): 69 s on 16 vCPUs (Intel Xeon).", "LAK Fermi sheets at 295 K, with their orbits in a magnetic field, in our DFT code (4 atoms): 85 s on 16 vCPUs (Intel Xeon).", "LAK Fermi sheets at 0 K, with their orbits in a magnetic field, in our DFT code (4 atoms): 20 s on 16 vCPUs (AMD EPYC).", "HSE06 Fermi sheets at 295 K, with their orbits in a magnetic field, in our DFT code (4 atoms): 130 s on 16 vCPUs (Intel Xeon).", "HSE06 Fermi sheets at 0 K, with their orbits in a magnetic field, in our DFT code (4 atoms): 40 s on 16 vCPUs (AMD EPYC).", "r²SCAN with spin–orbit coupling Fermi sheets at 295 K, with their orbits in a magnetic field, in our DFT code (4 atoms): 148 s on 16 vCPUs (Intel Xeon).", "r²SCAN with spin–orbit coupling Fermi sheets at 0 K, with their orbits in a magnetic field, in our DFT code (4 atoms): 47 s on 16 vCPUs (AMD EPYC).", "r²SCAN phonons and their Hall coefficient, in our DFT code (4 atoms): 1,517 s on 32 vCPUs (AMD EPYC).", "PBEsol relaxation of the crystal, with a search for lower electronic states, in our DFT code (4 atoms): 67 s on 32 vCPUs (Intel Xeon).", "PBEsol phonons and their Hall coefficient, in our DFT code (4 atoms): 1,109 s on 32 vCPUs (Intel Xeon).", "RPBE relaxation of the crystal, with a search for lower electronic states, in our DFT code (4 atoms): 52 s on 32 vCPUs (AMD EPYC).", "RPBE phonons and their Hall coefficient, in our DFT code (4 atoms): 5,424 s on 32 vCPUs (AMD EPYC 9755)."]}